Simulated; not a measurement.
{"material": "amorphous Nb₀.₆Al₀.₄O₂.₁ on GaN", "family": "amorphous insulators on GaN and silicon carbide", "design": {"channel": "GaN", "host": "Nb", "guest": "Al", "share": 0.4, "nitrogen": 0}, "what": "one cell of amorphous Nb₀.₆Al₀.₄O₂.₁", "formula": "Al14Nb20O71", "method": "Quenched from the melt with the learned potential PET-MAD, which also gave the vibrations, and relaxed with its cell in r²SCAN (our DFT code). The gap with vibrations is from one snapshot, so its difference from the gap at rest is noisy. A gap is at Γ. It passes over one filled level for every 20 anions, and up to as many empty ones that are spread over fewer than ten atoms. The number of empty levels that are passed over is 0 in r²SCAN, 0 in HSE06, and in dielectric-dependent PBE0 0 at rest and 2 in the snapshot. So those four gaps may not all end on the same level. With no empty level passed over in each, and the same filled ones, the gaps would be 3.60, 4.68, 6.19 and 5.84 eV. Our DFT code is version 0.2.0, and VASP is version 6.6.1, in our patched build r10. PET-MAD gives forces in two ways, as the gradient of its energy and by a quicker direct prediction, which needn't agree with it. This cell was quenched with the gradient, and the glasses in the method's own check against measurements with the direct forces. The optical permittivity is from r²SCAN in VASP.", "check_against_measurements": {"summary": "Barriers for holes were compared with 18 photoemission values from three groups, mostly of simple oxides on GaN. A change of insulator within one group's values was 0.63 eV off, against 1.03 eV for predicting no change, but among the metal oxides alone it was hardly better than predicting no change. Barriers for electrons failed the same check (1.6 eV off, no better than no change), and oxynitrides, the interface's own dipole and the other properties are unchecked.", "properties": {"barrier for holes": {"bar": "missed, with an error in a change of 0.63 eV, where 0.5 was allowed and predicting no change gives 1.03", "least_change_taken_as_resolved": "0.65 eV"}}, "failed": {"barrier for electrons": "an error in a change of 1.63 eV, against a bar of 0.50 and 1.60 for predicting no change"}}, "known_limit": "Against 12 measured cases on GaN and SiC, ten of this method's conduction edges were within about 0.8 eV, as often high as low. MgO's was about 3 eV too low, and that of an oxide of Al and Ti 1.5 eV too high. So a change in the barrier for electrons between insulators was no better than predicting none.", "caveats": ["By our own rule, a cell is partly crystallised if its cations' strongest Bragg peak is over half a perfect crystal's. Glassy ones have 0.15 to 0.4 of it, and some lie between.", "The hybrid's gaps of these glasses can miss those of real films by about 2 eV either way. Silica's is 9.9 eV against a measured 8.9 (Afanas'ev and Stesmans, 2000), and MgO's barriers on GaN are 2.3 eV for holes and 0.1 for electrons, against a measured 1.2 and 2.8 (Supardan and colleagues, 2019)."], "quench_ps": 13.8, "partly_crystallised": false, "density_g_cm3": 3.206, "optical_permittivity_zz": 3.047, "gap_ev": {"r2scan": 3.599, "hse06": 4.682, "dielectric_dependent_pbe0": 6.189, "dielectric_dependent_pbe0_with_vibrations": 6.123}, "cations": {"Al": {"anions_around": 4.214, "median_bond_angstrom": 1.77}, "Nb": {"anions_around": 5.15, "median_bond_angstrom": 1.904}}, "largest_force_left_ev_angstrom": 0.045, "structure_from_learned_potential": {"lattice_angstrom": [[12.102, 0.0, 0.0], [0.0, 12.102, 0.0], [0.0, 0.0, 12.102]], "sites_fractional": [["Al", 0.9813, 0.8736, 0.3666], ["O", 0.833, 0.5758, 0.3506], ["O", 0.0052, 0.9484, 0.2236], ["Al", 0.5486, 0.6541, 0.5454], ["O", 0.0075, 0.2263, 0.9234], ["O", 0.8834, 0.7948, 0.4747], ["O", 0.2479, 0.6712, 0.5622], ["O", 0.0096, 0.7305, 0.63], ["O", 0.0716, 0.4604, 0.9421], ["O", 0.8695, 0.5604, 0.9705], ["O", 0.8457, 0.7519, 0.7776], ["O", 0.3392, 0.0641, 0.4884], ["O", 0.1906, 0.5832, 0.1009], ["O", 0.8199, 0.7967, 0.0505], ["Nb", 0.2878, 0.1002, 0.1556], ["Al", 0.4952, 0.9168, 0.0923], ["O", 0.1879, 0.077, 0.0319], ["O", 0.0569, 0.345, 0.7207], ["Al", 0.033, 0.0834, 0.2822], ["Nb", 0.4687, 0.292, 0.2158], ["O", 0.4122, 0.6958, 0.791], ["Al", 0.9713, 0.5489, 0.3044], ["Nb", 0.5514, 0.7077, 0.2821], ["O", 0.6258, 0.5689, 0.2502], ["O", 0.7695, 0.1205, 0.4348], ["O", 0.0504, 0.6049, 0.4112], ["O", 0.7891, 0.3699, 0.2953], ["Nb", 0.8664, 0.9052, 0.151], ["O", 0.0076, 0.7133, 0.9552], ["O", 0.4163, 0.6455, 0.182], ["O", 0.7506, 0.9599, 0.2406], ["O", 0.0172, 0.4145, 0.2689], ["Nb", 0.6908, 0.4754, 0.3578], ["Al", 0.0327, 0.0575, 0.6606], ["O", 0.7576, 0.1805, 0.9642], ["Nb", 0.8635, 0.8232, 0.6374], ["O", 0.7722, 0.1659, 0.1827], ["O", 0.4757, 0.6726, 0.4085], ["O", 0.5556, 0.3758, 0.3037], ["Nb", 0.0358, 0.5849, 0.0284], ["Al", 0.9104, 0.1293, 0.4663], ["O", 0.6672, 0.3841, 0.4869], ["Al", 0.0779, 0.344, 0.8612], ["Nb", 0.9055, 0.1813, 0.027], ["Nb", 0.1025, 0.7049, 0.5131], ["Nb", 0.5348, 0.749, 0.8649], ["O", 0.3022, 0.0626, 0.7907], ["Nb", 0.0755, 0.3279, 0.5676], ["O", 0.4149, 0.3903, 0.4871], ["O", 0.2747, 0.5432, 0.3497], ["Nb", 0.3059, 0.5482, 0.1967], ["Nb", 0.1866, 0.1226, 0.8815], ["Al", 0.2596, 0.1555, 0.4021], ["Nb", 0.6734, 0.0677, 0.3291], ["O", 0.5672, 0.291, 0.0875], ["O", 0.535, 0.8388, 0.2038], ["O", 0.6777, 0.7612, 0.3515], ["O", 0.5819, 0.8688, 0.7892], ["O", 0.1804, 0.0927, 0.2899], ["O", 0.8918, 0.0167, 0.0462], ["O", 0.5731, 0.986, 0.408], ["O", 0.3014, 0.8511, 0.6691], ["O", 0.9793, 0.6005, 0.1694], ["O", 0.0726, 0.0678, 0.7997], ["O", 0.3556, 0.1985, 0.2957], ["O", 0.3704, 0.9768, 0.144], ["O", 0.5705, 0.1507, 0.2439], ["O", 0.7991, 0.4624, 0.7096], ["Nb", 0.8287, 0.6955, 0.926], ["O", 0.4226, 0.5825, 0.596], ["O", 0.568, 0.3736, 0.6678], ["O", 0.6655, 0.5816, 0.4853], ["O", 0.93, 0.9557, 0.657], ["O", 0.9785, 0.1703, 0.5871], ["O", 0.3718, 0.2015, 0.0895], ["O", 0.9999, 0.1703, 0.1617], ["O", 0.197, 0.4478, 0.5633], ["O", 0.5853, 0.027, 0.0549], ["O", 0.9661, 0.2023, 0.3537], ["O", 0.8979, 0.7899, 0.2734], ["O", 0.4929, 0.7816, 0.5909], ["O", 0.4841, 0.9999, 0.6247], ["O", 0.1074, 0.8264, 0.4222], ["Al", 0.5397, 0.3228, 0.5346], ["Nb", 0.3199, 0.5077, 0.5003], ["O", 0.1769, 0.2394, 0.4804], ["O", 0.3676, 0.4084, 0.1717], ["O", 0.6183, 0.6224, 0.6802], ["O", 0.8883, 0.327, 0.0863], ["Al", 0.576, 0.8859, 0.6456], ["O", 0.671, 0.6794, 0.9172], ["Nb", 0.9187, 0.3059, 0.2398], ["Al", 0.4864, 0.0657, 0.4947], ["Nb", 0.3076, 0.9961, 0.6457], ["Al", 0.3682, 0.7168, 0.6503], ["O", 0.9764, 0.0112, 0.4134], ["O", 0.9696, 0.3919, 0.4958], ["O", 0.7167, 0.8669, 0.6117], ["O", 0.5403, 0.1926, 0.4841], ["Al", 0.8115, 0.7202, 0.3697], ["O", 0.1627, 0.0207, 0.6078], ["O", 0.2079, 0.27, 0.8709], ["Nb", 0.6539, 0.1624, 0.081], ["Nb", 0.6771, 0.4825, 0.639], ["O", 0.4775, 0.8208, 0.9855]]}, "structure_after_r2scan": {"lattice_angstrom": [[12.073, -0.212, -0.491], [-0.212, 12.584, -0.408], [-0.491, -0.408, 11.533]], "sites_fractional": [["Al", 0.0134, 0.8898, 0.3357], ["O", 0.8294, 0.5736, 0.3391], ["O", 0.0091, 0.9508, 0.1949], ["Al", 0.5604, 0.6821, 0.5397], ["O", 0.957, 0.2117, 0.891], ["O", 0.8316, 0.7706, 0.4866], ["O", 0.2495, 0.6732, 0.5713], ["O", 0.0208, 0.7646, 0.6291], ["O", 0.0306, 0.4245, 0.9676], ["O", 0.8556, 0.5536, 0.0037], ["O", 0.8484, 0.7639, 0.7728], ["O", 0.3534, 0.0785, 0.4972], ["O", 0.192, 0.5476, 0.0932], ["O", 0.8407, 0.7842, 0.0258], ["Nb", 0.2808, 0.0745, 0.1579], ["Al", 0.4824, 0.9063, 0.095], ["O", 0.1652, 0.0567, 0.0386], ["O", 0.0731, 0.3434, 0.7331], ["Al", 0.0285, 0.0893, 0.2623], ["Nb", 0.467, 0.2763, 0.2153], ["O", 0.4175, 0.6975, 0.785], ["Al", 0.9697, 0.5427, 0.3101], ["Nb", 0.547, 0.7153, 0.2454], ["O", 0.5964, 0.5429, 0.2694], ["O", 0.7789, 0.1175, 0.4267], ["O", 0.0437, 0.6026, 0.434], ["O", 0.7761, 0.3635, 0.2996], ["Nb", 0.8583, 0.8974, 0.1298], ["O", 0.0045, 0.6637, 0.9281], ["O", 0.4164, 0.6318, 0.161], ["O", 0.7433, 0.948, 0.228], ["O", 0.993, 0.4114, 0.2579], ["Nb", 0.6907, 0.4797, 0.3653], ["Al", 0.0498, 0.0618, 0.6608], ["O", 0.7205, 0.1531, 0.9432], ["Nb", 0.8575, 0.8386, 0.6373], ["O", 0.7549, 0.1506, 0.1783], ["O", 0.5203, 0.7126, 0.3939], ["O", 0.5549, 0.3527, 0.3217], ["Nb", 0.0169, 0.5602, 0.035], ["Al", 0.9229, 0.1273, 0.4588], ["O", 0.6739, 0.4098, 0.515], ["Al", 0.0565, 0.3177, 0.8747], ["Nb", 0.8772, 0.1636, 0.0047], ["Nb", 0.1073, 0.7202, 0.5187], ["Nb", 0.5501, 0.7435, 0.8661], ["O", 0.3271, 0.0839, 0.8011], ["Nb", 0.0909, 0.329, 0.5742], ["O", 0.4179, 0.4007, 0.5029], ["O", 0.2815, 0.5323, 0.3442], ["Nb", 0.3141, 0.5255, 0.1855], ["Nb", 0.2208, 0.1308, 0.9107], ["Al", 0.2666, 0.1581, 0.408], ["Nb", 0.6739, 0.0565, 0.3166], ["O", 0.5485, 0.2699, 0.0777], ["O", 0.5253, 0.8589, 0.2281], ["O", 0.6988, 0.7256, 0.243], ["O", 0.5893, 0.8719, 0.8154], ["O", 0.1771, 0.088, 0.2904], ["O", 0.8597, 0.0061, 0.0274], ["O", 0.577, 0.0134, 0.4204], ["O", 0.315, 0.8669, 0.6694], ["O", 0.004, 0.6091, 0.1897], ["O", 0.1049, 0.0851, 0.8065], ["O", 0.3542, 0.1899, 0.2916], ["O", 0.352, 0.9514, 0.1338], ["O", 0.5598, 0.1383, 0.2379], ["O", 0.8087, 0.5456, 0.7632], ["Nb", 0.8341, 0.6593, 0.8958], ["O", 0.434, 0.6094, 0.5664], ["O", 0.5801, 0.4289, 0.6964], ["O", 0.6717, 0.5968, 0.4964], ["O", 0.9421, 0.9659, 0.6453], ["O", 0.0001, 0.1718, 0.5872], ["O", 0.349, 0.1625, 0.0617], ["O", 0.9857, 0.1667, 0.1405], ["O", 0.2056, 0.453, 0.579], ["O", 0.5567, 0.0127, 0.0425], ["O", 0.9641, 0.2006, 0.3432], ["O", 0.905, 0.8036, 0.2765], ["O", 0.4999, 0.8002, 0.5957], ["O", 0.4971, 0.0146, 0.6453], ["O", 0.1163, 0.8261, 0.4134], ["Al", 0.5473, 0.3494, 0.5601], ["Nb", 0.3201, 0.5088, 0.5051], ["O", 0.1908, 0.2471, 0.4824], ["O", 0.3683, 0.3877, 0.1649], ["O", 0.6208, 0.6566, 0.6889], ["O", 0.8502, 0.3029, 0.0745], ["Al", 0.5817, 0.9051, 0.6694], ["O", 0.6765, 0.6639, 0.9137], ["Nb", 0.8946, 0.298, 0.2349], ["Al", 0.5035, 0.0883, 0.5205], ["Nb", 0.3217, 0.0084, 0.6521], ["Al", 0.3757, 0.7362, 0.6439], ["O", 0.9868, 0.0165, 0.3957], ["O", 0.9791, 0.383, 0.4981], ["O", 0.718, 0.8997, 0.6328], ["O", 0.5452, 0.2165, 0.5453], ["Al", 0.8141, 0.7177, 0.342], ["O", 0.1755, 0.0268, 0.6038], ["O", 0.1885, 0.2695, 0.9247], ["Nb", 0.6301, 0.1448, 0.0672], ["Nb", 0.6851, 0.5264, 0.6567], ["O", 0.4992, 0.7902, 0.0078]]}, "run_times": ["r²SCAN and HSE06 on the channel's crystal in our DFT code (4 atoms): 11 s on 16 vCPUs (Intel Xeon).", "melt and quench of the insulator on the channel with PET-MAD, 10 runs (289 atoms): 670 to 1,972 s each on 16 vCPUs (AMD EPYC, Intel Xeon).", "r²SCAN relaxation of the stack in our DFT code, 10 runs (379 atoms): 391 to 1,226 s each on 16 vCPUs (AMD EPYC, Intel Xeon).", "melt, quench and vibrations of the glass with PET-MAD, on its energy's gradient, 6 runs (105 atoms): 3,026 to 4,786 s each on 4 vCPUs (AMD EPYC).", "r²SCAN relaxation of the glass in our DFT code, 6 runs (105 atoms): 256 to 682 s each on 16 vCPUs (AMD EPYC, Intel Xeon).", "levels of the glass in our DFT code, once with HSE06 and twice with dielectric-dependent PBE0, 6 runs (105 atoms): 210 to 776 s each on 16 vCPUs (AMD EPYC, Intel Xeon)."]}